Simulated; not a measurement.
{"formula": "Ba3Bi2RuO9", "space_group": "P-1", "property": "orbital make-up of the electronic states", "method": {"name": "r²SCAN, with Löwdin's projections of the states", "program": "our DFT code", "known_error": "In our tests on 61 crystals, our DFT code and VASP agreed within 0.05 eV on a centre and 1 point on a share nine times in ten, but another choice of orbitals often changes a share by 10 to 60% of itself, and typically moves a centre by 0.1 eV, or by 0.3 for an early metal's d and 0.7 for a metal's p."}, "notes": ["Our DFT code projects the states on free atoms' orbitals, made orthogonal by Löwdin's method, and our own script averages over energy, so counts and shares are approximate.", "A shell's centre is the mean energy of the middle 80% of its filled states, over all its element's atoms, and its marks are the means around their 10% and 90% points. Its count includes its share of the bonds, so a formally empty shell has one too.", "What a shell has below the lowest energy that is counted, as in the 2s bands of N, O and F, is left out, so its count can be short.", "Energies are from the valence-band top, and states are counted down to −12 eV, or −17 for Ba 5p and Bi 6s. A shell may have gaps between its marks, so its centre is a mean and needn't be a level. Weight in a distant band can pull a mark far out, and the centre too.", "The shares of the highest filled and the lowest empty state are means over any states that are degenerate with them. Those within 0.3 eV can differ, since a flatter band nearby can outweigh that state.", "The rest of the states lies in shells that aren't named, such as most elements' outer s, or in no orbital, as between the atoms. Most metals' empty p shells aren't projected on, so their neighbours' counts and shares take in part of that weight.", "The empty d shell of Ba is projected on for the shares, and not for the counts.", "The d shell of Ba is wide enough to take in part of the neighbours' states, so its weight in the filled states can be too high.", "These states are calculated without spin–orbit coupling, which would split Ba 5p and Bi 6p.", "The remaining notes are on the crystal's structure and ground state.", "With spin–orbit coupling a gap in r²SCAN is usually too narrow, so it needn't be nearer the real one than the gap without.", "The magnetic orders were compared without spin–orbit coupling, which is strong on Ru, and can change which is lowest.", "r²SCAN can choose the wrong magnetic order, or give one to a crystal that really has none."], "caution": "The crystal's structure or ground state is in some doubt; see the notes after the results.", "values": {"filled_shells": {"Ba 5p": {"electrons_per_atom": 5.9, "centre_eV": -11.81, "lower_mark_eV": -12.0, "upper_mark_eV": -11.2}, "Bi 6s": {"electrons_per_atom": 1.5, "centre_eV": -8.58, "lower_mark_eV": -11.0, "upper_mark_eV": -0.9}, "Bi 6p": {"electrons_per_atom": 1.2, "centre_eV": -4.83, "lower_mark_eV": -7.0, "upper_mark_eV": -2.4}, "Ru 4d": {"electrons_per_atom": 5.6, "centre_eV": -4.25, "lower_mark_eV": -6.0, "upper_mark_eV": -0.7}, "O 2p": {"electrons_per_atom": 5.1, "centre_eV": -2.88, "lower_mark_eV": -5.8, "upper_mark_eV": -1.3}}, "shares_within_0.3_eV_of_the_valence_band_top_percent": {"O 2p": 69, "Bi 6s": 20, "Ru 4d": 5, "Bi 6p": 2, "Ba 5d": 1, "the rest": 4}, "shares_within_0.3_eV_of_the_conduction_band_bottom_percent": {"Ru 4d": 36, "O 2p": 33, "Bi 6s": 12, "Bi 6p": 10, "Ba 5d": 3, "the rest": 7}, "shares_of_the_highest_filled_state_percent": {"O 2p": 72, "Bi 6s": 22, "Bi 6p": 1, "the rest": 3}, "shares_of_the_lowest_empty_state_percent": {"O 2p": 37, "Ru 4d": 23, "Bi 6s": 18, "Bi 6p": 13, "Ba 5d": 2, "the rest": 8}}, "structure": {"cell": {"a": 6.026, "b": 8.602, "c": 10.51, "alpha": 65.68, "beta": 72.88, "gamma": 89.48}, "sites": [["Ba", "2i", 0.1787, 0.4173, 0.6565], ["Ba", "2i", 0.1741, 0.9297, 0.6578], ["Ba", "2i", 0.5003, 0.7616, 0.0049], ["Bi", "1a", 0, 0, 0], ["Bi", "1c", 0, 0.5, 0], ["Bi", "2i", 0.3282, 0.3303, 0.33], ["Ru", "2i", 0.3315, 0.8344, 0.3331], ["O", "2i", 0.0079, 0.7533, 0.4647], ["O", "2i", -0.0298, 0.7296, 0.0241], ["O", "2i", 0.088, 0.3913, 0.1974], ["O", "2i", 0.212, 0.9284, 0.1623], ["O", "2i", 0.3534, 0.6139, 0.3196], ["O", "2i", 0.3469, 0.0761, 0.8065], ["O", "2i", 0.3076, 0.0579, 0.3511], ["O", "2i", 0.3571, 0.5844, 0.8732], ["O", "2i", 0.4543, 0.7465, 0.4989]], "relaxed_in": "r²SCAN", "starting_structure": "a calculated one from the Materials Project"}, "ground_state": {"method": "r²SCAN", "program": "our DFT code", "energy_above_hull_meV_per_atom": 2, "magnetic_order": "antiferromagnetic"}, "notes_on_the_results": {"notes": ["The highest energy at which Ba 5p holds most of the states is −11.61 eV, and the next band begins 0.15 eV above that.", "The remaining notes are on the crystal's structure and ground state.", "Without a U, the gap in r²SCAN of a compound with moments on an open d shell can be several times too narrow."]}, "run_times": {"this_property": ["Our DFT code, r²SCAN single point with density of states, 2 runs (30 atoms, 80 k-points, 420-point k-mesh for the density of states, spin-polarised): 17 to 20 min each on 16 vCPUs (AMD EPYC).", "Of these, the runs added for the analysis of the shells (methods run: r²SCAN) used 5.4 vCPU-hours.", "Of these, the runs added for the analysis of the band edges (methods run: r²SCAN) used 4.4 vCPU-hours.", "A calculation may also rest on runs that weren't added for it."]}}